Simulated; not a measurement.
{"material": "Fm-3m HfN(100) on Pm-3m MgAg(100)", "family": "joints between two conductors", "design": {"substrate": "MgAg", "film": "HfN", "fit": 1}, "method": "One abrupt interface between two stoichiometric slabs in vacuum, at 0 K, with the film strained to the substrate. Each crystal was relaxed beforehand in r²SCAN+rVV10 in VASP. The learned potential PET-MAD ranked its faces and endings, and with D3 chose the arrangement, and but for a ferromagnet set the film's thinning and inner displacements and each slab's far face, which DFT holds as they are. r²SCAN+rVV10 in our DFT code (PAW, 480 eV, dipole correction) relaxed up to 6 Å on each side of the interface, and the same atoms of each slab alone, for up to three pairs of endings. The values are those of the pair with the highest work of separation less what its two cuts cost in the potential.", "check_against_measurements": {"summary": "The works were compared with published values for 30 pairs. The 6 pairs of solid elements, whose values rest on estimated surface energies, were 0.27 J/m² off (root mean square), but the 24 of a metal on a carbide, nitride or boride, mostly measured as liquid drops and then raised by 28% (the median by which the solid metals' calculated surface energies exceed their liquids' measured surface tensions), were 1.3 J/m² too high on average, and their differences hardly beat predicting none (1.15 against 1.26 J/m²). The work functions of 41 faces, nearly all of elements, were 0.31 eV off, and 0.11 eV too low on average. Works between other compounds, and the distance, are unchecked. About a fifth of the library was added after this comparison: most of its magnets, ordered alloys and semimetals, every crystal of over 24 atoms, and those with Pr, Nd or a noble gas.", "properties": {"work of separation": {"bar": "missed, with an error in a change of 1.18 J/m², against a bar of 0.45 and 1.44 for predicting no change", "least_change_taken_as_resolved": "1.45 J/m²"}, "contact potential": {"bar": "missed, with an error in a change of 0.41 eV, against a bar of 0.30 and 0.82 for predicting no change", "least_change_taken_as_resolved": "0.45 eV"}}}, "warnings": ["Nothing tests whether the two crystals would react, or whether this interface could be grown. Other faces, endings or oxygen contents can give very different values."], "caution": "Some of these results are doubtful; see the notes after them.", "substrate": {"formula": "MgAg", "space_group": "Pm-3m", "lattice_lengths_A": [3.286, 3.286, 3.286], "face": "(100)", "cells_in_the_ending": 1, "outer_planes_before_relaxing": "Mg, Ag at 1.6 Å", "bare_work_function_eV": 3.54}, "film": {"formula": "HfN", "space_group": "Fm-3m", "lattice_lengths_A": [4.514, 4.514, 4.514], "face": "(100)", "cells_in_the_ending": 1, "outer_planes_before_relaxing": "HfN, HfN at 2.3 Å", "bare_work_function_eV": 2.27}, "fit": "1 cell of HfN(100) on 1 of MgAg(100), with [01-1] along [010], in 10.8 Å² and 20 atoms; the film is strained by +2.9% and +2.9% in the plane and −0.7% along its normal", "values": {"work_of_separation_J_per_m2": 2.23, "shortest_distance_across_A": 2.16, "contact_potential_eV": -1.27}, "standard_errors": {}, "definitions": {"work_of_separation_J_per_m2": "The energy to part the interface into two relaxed slabs, with the film still strained.", "shortest_distance_across_A": "The shortest distance between an atom of the substrate and one of the film.", "contact_potential_eV": "The film's work function less the substrate's, on the bare faces that join."}, "search": ["the learned potential PET-MAD, with D3's dispersion, relaxed 32 placings of 2 pairs of endings, and has a work of separation of 2.46 J/m² for this one", "MgAg ends, before relaxing and in one cell of its face, in Mg, Ag at 1.6 Å", "HfN ends, before relaxing and in one cell of its face, in HfN, HfN at 2.3 Å"], "other_endings": ["in the same DFT with MgAg ending in Ag, Mg at 1.6 Å, which ranks 0.10 J/m² behind: contact potential −1.99 eV and work of separation 2.13 J/m²"], "bonding": "shortest distance across 2.16 Å (N–Mg, the film's atom first); contacts within 1.17 times their covalent radii and 0.7 Å of both atoms' shortest: N–Mg 9.3 per nm² at 2.16 Å, Hf–Ag 9.3 per nm² at 3.64 Å", "structure": {"cell_A": [[3.286, 0.0, 0.0], [0.0, 3.286, 0.0], [0.0, 0.0, 38.4]], "symbols": "Ag Mg Ag Mg Ag Mg Ag Mg Hf N Hf N Hf N Hf N Hf N Hf N", "substrate_atoms": 8, "positions_from_the_learned_potential_A": [[1.64, 1.64, 6.92], [3.28, 3.28, 8.46], [1.64, 1.64, 10.13], [0.0, 0.0, 11.74], [1.64, 1.64, 13.39], [3.29, 3.29, 14.99], [1.64, 1.64, 16.67], [3.28, 3.28, 18.11], [3.28, 0.0, 31.31], [1.64, 1.64, 31.48], [1.64, 1.64, 29.17], [3.28, 0.0, 29.2], [3.28, 0.0, 26.94], [1.63, 1.65, 26.94], [1.63, 1.64, 24.7], [3.28, 0.0, 24.71], [3.28, 3.29, 22.47], [1.64, 1.64, 22.44], [1.64, 1.64, 20.26], [3.28, 0.0, 20.24]], "relaxed_positions_A": [[1.64, 1.64, 6.92], [3.28, 3.28, 8.46], [1.64, 1.64, 10.13], [0.0, 0.0, 11.74], [1.64, 1.64, 13.39], [3.28, 3.29, 14.99], [1.64, 1.64, 16.69], [3.28, 3.29, 18.14], [3.29, -0.0, 31.34], [1.65, 1.64, 31.51], [1.64, 1.64, 29.2], [3.29, -0.0, 29.23], [3.28, 0.0, 26.97], [1.64, 1.64, 26.97], [1.64, 1.64, 24.73], [3.28, 0.0, 24.77], [3.28, 3.29, 22.53], [1.64, 1.64, 22.49], [1.64, 1.64, 20.33], [3.28, 0.0, 20.3]], "largest_force_eV_per_A": 0.026}, "notes_on_the_results": {"known_limit": "Where a line on other endings gives only their values, their warnings weren't printed. Such an ending may have a field, charge in its bands, next to no gap or rearranged atoms, as about half of those in a test of junctions did. "}, "run_times": ["structure search with the learned potential PET-MAD and D3 (20 atoms): 83 s on 16 vCPUs (AMD EPYC).", "r²SCAN+rVV10 relaxation of a slab in our DFT code, 5 runs (8 to 20 atoms): 11 to 41 s each on 16 vCPUs (AMD EPYC, Intel Xeon).", "r²SCAN+rVV10 single point of a slab in our DFT code, 5 runs (8 to 20 atoms): 6 to 47 s each on 16 vCPUs (AMD EPYC)."]}